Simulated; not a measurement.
{"formula": "Sc2Ni3Pt3", "space_group": "Pmmm", "property": "magnetic moments under pressure", "method": {"name": "r²SCAN, from cells of slightly less and more volume with the shape and atoms relaxed, at 0 K", "program": "dft", "known_error": "In our tests of r²SCAN on three strongly magnetic metals, the net moment's fall with pressure was within 12% of the measured one in two of them, but three times too small in YFe₂, and in 29 crystals whose d ln m/d ln V was 1 or more, another meta-GGA found no magnetic order in half, and typically differed by a factor of two in the rest."}, "notes": ["The values leave out spin–orbit coupling.", "The remaining notes are on the crystal's structure and ground state.", "r²SCAN can give a metal moments that are too large, or that the real one lacks, and can choose the wrong order."], "caution": "The crystal's structure or ground state is in some doubt; see the notes after the results.", "structure": {"cell": {"a": 3.802, "b": 3.875, "c": 7.709}, "sites": [["Sc", "2q", 0, 0, 0.2445], ["Ni", "1b", 0.5, 0, 0], ["Ni", "1e", 0, 0.5, 0], ["Ni", "1g", 0, 0.5, 0.5], ["Pt", "1d", 0.5, 0, 0.5], ["Pt", "2t", 0.5, 0.5, 0.2389]], "relaxed_in": "r²SCAN", "starting_structure": "a guess, made by putting other elements into another crystal's structure, and relaxing or resizing it with learned potentials"}, "values": {"log_moment_slope_with_log_volume": 1.45, "hydrostatic_bulk_modulus_GPa": 186}, "ground_state": {"method": "r²SCAN", "program": "dft", "energy_above_hull_meV_per_atom": 2, "magnetic_order": "ferromagnetic"}, "notes_on_the_results": {"notes": ["With 2% less and more volume (steps of 0.02 in ln V), and the shape and atoms relaxed, in the same magnetic order, the pressure changes by +3.90 and −3.55 GPa, which is a bulk modulus of 186 GPa. Each 1% of volume changes a by 0.31%, b by 0.32% and c by 0.37%.", "The integral of the spin density's size, which is 0.29 μB per atom, changes by −2.94% when squeezed and by +2.87% when stretched, so d ln m/d ln V is 1.45. The net moment changes by −0.018 and +0.017 μB per formula unit.", "The remaining notes are on the crystal's structure and ground state.", "Learned potentials relaxed some other structures of this formula and put them higher, and DFT didn't calculate them, so one may still be lower."]}, "run_times": {"this_property": ["r²SCAN relaxation in a fixed cell, 6 runs (8 atoms, 800 k-points, spin-polarised): from 16 s (1 step) to 34 s (4 steps) on 16 vCPUs (AMD EPYC), summing to 2.5 min."]}}